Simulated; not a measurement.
{"fragment": "SiH3Cl", "formula": "SiH3Cl", "face": "NiSi(010)", "about": "Part of a network of reactions for the thermal atomic layer deposition of NiSi on itself. The slab was cut from the crystal at rev-vdW-DF2's lattice (a = 5.156, b = 3.364, c = 5.600 Å), and is 6.7 Å thick, with its lowest 40% of atoms held and Ni and Si outermost. In rev-vdW-DF2 its surface energy is 16% above that of the lowest face that was tried, (111), at chemical potentials midway between those of the film's equilibria with its two neighbouring solids. In rev-vdW-DF2's tests of this slab with Cl, CO and an adatom, a finer k-mesh than the energies' moved an energy of adsorption by up to 0.01 eV (0.9%), a wider cell (where the site was the same) by 0.05 eV (3.9%), and more held layers by 0.03 eV (2.3%), where the percentages are of those energies' mean size. Large adsorbates in the wide cell also shift the top atoms sideways, by up to 0.5 Å, which those tests don't cover. ", "method": "Plane-wave PAW DFT. rev-vdW-DF2 made the structures and vibrations, from starts that learned potentials proposed, and r²SCAN+rVV10, optB88-vdW and RPBE are single points on those structures. optB88-vdW is close kin to rev-vdW-DF2, so their agreement shows little, and RPBE has no dispersion, so it binds large fragments too weakly. A star marks what is adsorbed. Each fragment is alone in its cell on a clean face, where a film that grows is crowded and rough. Energies are electronic, with no zero-point energy unless they say so. The slab is Ni40Si40, with its lowest 32 atoms held, in a cell of 1.16 nm² by 22.5 Å, with a dipole correction. Its k-mesh is 2×2 shifted for structures and 3×3 shifted for energies, which are extrapolated from a Gaussian smearing of 0.2 eV. Each energy had a search for lower electronic states. rev-vdW-DF2's also tested for a magnet, and the other methods have spin only where it found one. Free molecules and solids were relaxed in rev-vdW-DF2 too, in cells and meshes of their own, and each method has one cutoff for them and the slab. Atoms count as bonded within 1.22 times the sum of their covalent radii plus 0.1 Å, and hollows of different stacking aren't told apart. Wavenumbers are with the slab held still, so by the reduced mass the stretch of a bond to one of its atoms is too low, by up to about half where that atom is much the lighter.", "search": "The learned potential PET-MAD relaxed 40 starts, which were made by bringing the free molecule down onto the face, and as that could put its centre on the slab, 24 more that were docked. It then tried 16 changes to the lowest. Another learned potential relaxed 96 more starts. DFT relaxed 5 of the proposed structures.", "known_errors": ["Against 9 binding energies of H, O and small molecules on Ru, Rh and Ir, derived from measurements, the mean absolute error was 0.33 eV (29% of the mean size) in rev-vdW-DF2, 0.49 (43%) in r²SCAN+rVV10, 0.33 (29%) in optB88-vdW and 0.29 (25%) in RPBE. In rev-vdW-DF2, all of them were too strong. RPBE's error is mostly that of NH₃ and two alkanes, which it binds too weakly or not at all. In rev-vdW-DF2, 7 differences between them of over 0.2 eV (0.61 on average) were 25% off, and 100% had the right sign. So rev-vdW-DF2 missed our pass mark (0.2 eV and 25%, with differences under 50% off and 85% right in sign). Trends between faces are barely tested. No measured case had a halogen, a precursor or a large ligand, or was on Mo or a compound.", "A random 75 early fragments were searched again, about three times as hard and from another seed. In rev-vdW-DF2 that found a state over 0.1 eV lower (3% of a mean formation energy) in 6 of them, by at most 0.8 eV. The larger ones among them had had about 50 to 65 starts on PET-MAD, where later ones have 112."], "adsorption_energy_eV": {"reaction": "SiH3Cl(g) → SiH3Cl*", "rev-vdW-DF2": -0.96, "r²SCAN+rVV10": -1.14, "optB88-vdW": -0.85, "RPBE": -0.22, "range": "0.92 eV, 116% of their mean size (0.29 eV without RPBE)", "signs": "agree"}, "formation_energy_eV": {"reaction": "SiH4(g) + HCl(g) → SiH3Cl* + H2(g)", "rev-vdW-DF2": -1.71, "r²SCAN+rVV10": -1.93, "optB88-vdW": -1.63, "RPBE": -0.9, "range": "1.03 eV, 67% of their mean size (0.30 eV without RPBE)", "signs": "agree"}, "desorption": {"about": "Whole, by detailed balance with an ideal gas, assuming that every collision sticks with no barrier, on 15 sites a nm². It may react sooner. The adsorbate's atoms vibrate harmonically on a rigid slab, with imaginary modes and those under 50 cm⁻¹ raised to that, which understates the entropy of what is loosely bound.", "°C": [200, 300, 400], "rev-vdW-DF2_zero_point_change_on_adsorbing_eV": -0.0, "free_energy_of_adsorption_at_10_Pa_eV": {"rev-vdW-DF2": [0.26, 0.51, 0.75], "r²SCAN+rVV10": [0.07, 0.32, 0.57], "optB88-vdW": [0.37, 0.62, 0.86]}, "log10_rate_constant_per_s": {"rev-vdW-DF2": [6.7, 8.4, 9.6], "r²SCAN+rVV10": [4.7, 6.8, 8.2], "optB88-vdW": [7.9, 9.4, 10.4], "range": [3.2, 2.6, 2.2]}, "unbound_at_this_structure_or_too_weakly_bound_for_a_rate_in": ["RPBE"]}, "in_rev-vdW-DF2": {"bonded": "Si to 2 Ni; H to 1 Ni (×2)", "bonds_to_the_slab_Å": {"Si1–Ni(s)": [2.28, 2.36], "H3–Ni(s)": [1.6], "H4–Ni(s)": [1.6]}, "own_bonds_Å": {"Si1–H2": 1.49, "Si1–H3": 1.67, "Si1–H4": 1.71, "Si1–Cl5": 2.1}, "bader_charge_e": -0.11, "bader_charges_e": {"Si1": 2.19, "H2": -0.63, "H3": -0.48, "H4": -0.44, "Cl5": -0.75}, "work_function_eV": {"clean": 5.01, "with_it": 5.04}, "d_band_centre_of_the_bonded_atoms_when_clean_eV": -1.77, "largest_move_of_a_slab_atom_Å": 0.26, "wavenumbers_cm-1": "44 64 129 202 271 429 469 542 706 743 1045 1195 1517 1535 2171", "poses_and_their_eV_above_it_on_the_structures_mesh": [["Si to 2 Ni; H to 1 Ni (×2)", 0.0], ["Si to 2 Ni; H to 1 Ni (×2)", 0.07], ["Si to 1 Ni; H to 1 Si; H to 1 Ni", 0.34]], "structure_Å": "Si1 0.00 0.00 2.04; H2 0.93 -0.36 3.14; H3 -0.56 -1.54 1.69; H4 0.77 1.47 1.64; Cl5 -1.76 0.69 2.97; Ni(s) -0.10 -1.42 0.16; Ni(s) 0.46 1.10 0.11"}, "doubts": ["Some of these results are doubtful; see the notes after them."], "notes_on_the_results": {"doubts": ["In DFT 1 of its 5 starts didn't stay whole, and the lowest of those became SiH2Cl* + H*, so this minimum may be a high and short-lived one, whose energy is no guide to how strongly the face binds it."]}, "run_times": ["a search for a fragment's poses with the learned potential PET-MAD (85 atoms): 324 s on 16 vCPUs (Intel Xeon).", "relaxations with a learned potential, and not DFT (85 atoms): 13 s on one shared H100.", "rev-vdW-DF2 relaxation of a slab, 6 runs (80 to 85 atoms): 40 to 278 s each on 16 vCPUs (AMD EPYC, Intel Xeon).", "rev-vdW-DF2 single point on a slab, with a search for lower electronic states, 3 runs (80 to 85 atoms): 25 to 306 s each on 16 vCPUs (AMD EPYC, Intel Xeon).", "r²SCAN+rVV10 single point on a slab, with a search for lower electronic states, 2 runs (80 to 85 atoms): 243 to 377 s each on 16 vCPUs (Intel Xeon).", "optB88-vdW single point on a slab, with a search for lower electronic states, 2 runs (80 to 85 atoms): 48 to 63 s each on 16 vCPUs (AMD EPYC, Intel Xeon).", "RPBE single point on a slab, with a search for lower electronic states, 2 runs (80 to 85 atoms): 28 to 90 s each on 16 vCPUs (AMD EPYC, Intel Xeon).", "rev-vdW-DF2 force constants of an adsorbate by finite differences in the DFT code (85 atoms): 318 s on 16 vCPUs (AMD EPYC)."]}